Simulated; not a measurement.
{"formula": "TbPdZn", "space_group": "P-62m", "property": "Bader charges", "method": {"name": "r²SCAN, with Bader's analysis of the density", "program": "our DFT code", "known_error": "In our tests on ten compounds of lanthanides with 4f in the core, our DFT code's charge on the lanthanide was 0.03 to 0.08 e higher than VASP's, and no other element's differed by more."}, "notes": ["Sites are numbered by element in the order of the structure's list, and are given only where an element's atoms differ by 0.05 e or more.", "A Bader charge is not an oxidation state: in a salt it's usually smaller, and in an alloy it also counts how the atoms share the space.", "Our own script averages the atoms' charges, and gives any maximum of the density on a bond between two like atoms of a non-metal or metalloid to those atoms.", "Electrons between the atoms, as in an electride, count as an atom's unless the density has a maximum there.", "The remaining notes are on the crystal's structure and ground state.", "A real form can lie above another if it is made at high pressure or temperature. DFT can also misrank two forms, as r²SCAN puts rutile above anatase, and hcp Co above bcc.", "Tb is calculated as trivalent, with its 4f electrons held in the core, so their moment and levels are left out. Its PAW file is pslibrary's, regenerated with an added f projector that was set by agreement with VASP."], "caution": "The crystal's structure or ground state is in some doubt; see the notes after the results.", "values": {"mean_charges_e": {"Tb": 1.54, "Pd": -1.35, "Zn": -0.19}, "charges_of_unlike_sites_e": {"Pd1": -1.13, "Pd2": -1.46}, "mean_basin_volumes_Å3": {"Tb": 17.2, "Pd": 23.7, "Zn": 17.5}}, "structure": {"cell": {"a": 7.26, "c": 3.84}, "sites": [["Tb", "3f", 0.4059, 0, 0], ["Pd", "1a", 0, 0, 0], ["Pd", "2d", "1/3", "2/3", 0.5], ["Zn", "3g", 0.7514, 0, 0.5]], "relaxed_in": "r²SCAN", "starting_structure": "a calculated one from the Materials Project"}, "ground_state": {"method": "r²SCAN", "program": "our DFT code", "energy_above_hull_meV_per_atom": 10, "magnetic_order_without_4f_moments": "none"}, "notes_on_the_results": {"notes": ["The remaining notes are on the crystal's structure and ground state.", "The crystal lies 10 meV per atom above another structure of this formula, one built by analogy with a form of YPdZn, in space group Pnma."]}, "run_times": {"this_property": ["Our DFT code, r²SCAN single point with Bader charges (9 atoms, 637 k-points): 33 s on 4 vCPUs (AMD EPYC)."]}}